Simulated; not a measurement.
{"formula": "K2MgCrF6", "space_group": "I4/mmm", "property": "orbital make-up of the electronic states", "method": {"name": "r²SCAN+U (U = 1 eV on Cr), with Löwdin's projections of the states", "program": "our DFT code", "known_error": "In our tests on eleven compounds of Cr to Ni, VASP's U, which acts on other orbitals than our DFT code's, gave the d states 1 to 9 points more of the valence edge, in one made the lowest empty state another band's, and moved the d states' centre up by up to 0.4 eV and the anion's p down by up to 0.6 in the five where those were compared, while another choice of orbitals often changes a share by 10 to 60% of itself."}, "notes": ["Our DFT code projects the states on free atoms' orbitals, made orthogonal by Löwdin's method, and our own script averages over energy, so counts and shares are approximate.", "A shell's centre is the mean energy of the middle 80% of its filled states, over all its element's atoms, and its marks are the means around their 10% and 90% points. Its count includes its share of the bonds, so a formally empty shell has one too.", "What a shell has below the lowest energy that is counted, as in the 2s bands of N, O and F, is left out, so its count can be short.", "Energies are from the valence-band top, and states are counted down to −12 eV, or −17 for K 3p. A shell may have gaps between its marks, so its centre is a mean and needn't be a level. Weight in a distant band can pull a mark far out, and the centre too.", "The U lowers the filled states of the shell that it acts on and raises the empty ones, so these figures depend on its size.", "The shares of the highest filled and the lowest empty state are means over any states that are degenerate with them. Those within 0.3 eV can differ, since a flatter band nearby can outweigh that state.", "The rest of the states lies in shells that aren't named, such as most elements' outer s, or in no orbital, as between the atoms. Most metals' empty p shells aren't projected on, so their neighbours' counts and shares take in part of that weight.", "The remaining notes are on the crystal's structure and ground state.", "In our tests on five chlorides and bromides, the gap in r²SCAN with a U was up to 1.5 eV too narrow. We have tested no fluoride, whose gap may be several eV too narrow.", "r²SCAN+U can choose the wrong magnetic order, or give one to a crystal that really has none."], "caution": "The crystal's structure or ground state is in some doubt; see the notes after the results.", "structure": {"cell": {"a": 5.625, "c": 8.617}, "sites": [["K", "4d", 0, 0.5, 0.25], ["Mg", "2a", 0, 0, 0], ["Cr", "2b", 0, 0, 0.5], ["F", "4e", 0, 0, 0.2271], ["F", "8h", 0.2501, 0.2501, 0]], "relaxed_in": "r²SCAN+U (U = 1 eV on Cr)", "starting_structure": "a calculated one from the Alexandria database"}, "values": {"filled_shells": {"K 3p": {"electrons_per_atom": 6.0, "centre_eV": -14.19, "lower_mark_eV": -14.3, "upper_mark_eV": -14.1}, "Cr 3d": {"electrons_per_atom": 4.3, "centre_eV": -1.84, "lower_mark_eV": -6.7, "upper_mark_eV": -0.1}, "F 2p": {"electrons_per_atom": 5.8, "centre_eV": -5.99, "lower_mark_eV": -7.4, "upper_mark_eV": -5.0}}, "shares_within_0.3_eV_of_the_valence_band_top_percent": {"Cr 3d": 81, "F 2p": 12, "the rest": 7}, "shares_within_0.3_eV_of_the_conduction_band_bottom_percent": {"Cr 3d": 81, "F 2p": 12, "the rest": 7}, "shares_of_the_highest_filled_state_percent": {"Cr 3d": 78, "F 2p": 14, "the rest": 8}, "shares_of_the_lowest_empty_state_percent": {"Cr 3d": 82, "F 2p": 9, "the rest": 9}, "other_spins_edge_below_the_valence_band_top_eV": 4.69, "other_spins_edge_above_the_conduction_band_bottom_eV": 0.9, "top_and_bottom_have_opposite_spins": false}, "ground_state": {"method": "r²SCAN+U", "program": "our DFT code", "energy_above_hull_meV_per_atom": 34, "magnetic_order": "ferromagnetic", "kind_of_order_is_decided_in_this_method": false}, "notes_on_the_results": {"notes": ["The highest energy at which K 3p holds most of the states is −14.06 eV, and the next band begins 5.50 eV above that.", "The remaining notes are on the crystal's structure and ground state.", "The lowest calculated mixture of competing phases rests on the fitted energy of Cr, with which that metal's compounds are usually off by 0.1 eV for each of its atoms, and seldom by over 0.3. Alloys and other metal-rich compounds of Cr are left out in r²SCAN+U, and one of them might lower the mixture.", "The magnetic order is undecided, since the lowest states are too close to rank with confidence.", "The gap depends on the order: in r²SCAN+U and on the same k-points, another state, with opposed spins and no net moment, has a gap that is 0.16 eV wider.", "The electrons with a U may settle in several states, and this is the lowest that a search found in this cell."]}, "run_times": {"this_property": ["Our DFT code, r²SCAN+U single point with density of states (10 atoms, 6×6×6 k-mesh, 13×13×13 k-mesh for the density of states, spin-polarised): 43 s on 16 vCPUs (Intel Xeon)."]}}